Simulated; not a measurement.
{"formula": "Na2AlVF7", "space_group": "Imma", "property": "relaxed structure and formation energy", "method": {"name": "r²SCAN+U (U = 1 eV on V)", "program": "dft", "known_error": "On oxides and halides with a U in our tests, it missed measured formation enthalpies by 0.03 eV per atom and volumes by 1% on average. Its competing phases and elements may have used any of our builds. Put on one zero, their energies agreed within 0.13 meV per atom in nine of ten, but about one magnetic run in fifty ended in another state."}, "notes": ["A learned potential took the relaxation's first steps, and DFT finished it. No distortion of lower symmetry was looked for, except any that an order of spins or orbitals brings, so the crystal may be unstable against one.", "The hull is built from a list of measured and predicted phases of these elements, in the same method. Most of those were relaxed by a learned potential and then loosely by DFT, which in a few left the potential's cell as it was.", "The energies of the metals with a U, and of O₂, F₂ and Cl₂, each have a shift that is fitted to measured formation enthalpies.", "In our tests on fluorides of Cr and Co, the method favoured the metal's higher valence by about 0.2 eV per metal atom, which bears on the energy above the hull.", "A label such as Na1 counts that element's sites, in the structure's order.", "The formation energy is relative to bcc Na, fcc Al, V's fitted energy and F₂'s fitted energy.", "Our list of phases has no other structure of this formula, so none was compared.", "In our tests on five chlorides and bromides, the gap in r²SCAN with a U was up to 1.5 eV too narrow. We have tested no fluoride, whose gap may be several eV too narrow.", "r²SCAN+U can choose the wrong magnetic order, or give one to a crystal that really has none."], "structure": {"cell": {"a": 7.052, "b": 10.24, "c": 7.418}, "sites": [["Na", "4a", 0, 0, 0], ["Na", "4c", 0.25, 0.25, 0.25], ["Al", "4b", 0, 0, 0.5], ["V", "4d", 0.25, 0.25, 0.75], ["F", "4e", 0, 0.25, 0.8943], ["F", "8h", 0, 0.0796, 0.2784], ["F", "16j", 0.1857, 0.111, 0.5611]], "relaxed_in": "r²SCAN+U (U = 1 eV on V)", "before_relaxation": {"source": "a calculated one from the Open Quantum Materials Database", "space_group": "Imma", "cell": {"a": 6.896, "b": 10.026, "c": 7.245}, "sites": [["Na", "4a", 0, 0, 0], ["Na", "4c", 0.25, 0.25, 0.25], ["Al", "4b", 0, 0, 0.5], ["V", "4d", 0.25, 0.25, 0.75], ["F", "4e", 0, 0.25, 0.9015], ["F", "8h", 0, 0.0811, 0.2733], ["F", "16j", 0.1917, 0.1129, 0.5555]]}}, "values": {"formation_energy_eV_per_atom": -3.347, "energy_above_hull_meV_per_atom": 14, "band_gap_eV": 2.54, "gap_is_direct": false, "least_direct_gap_eV": 2.56, "density_g_per_cm3": 3.19, "volume_Å3_per_atom": 12.17, "magnetic_order": "antiferromagnetic", "kind_of_order_is_decided_in_this_method": true, "net_moment_μB_per_formula_unit": 0.0, "dimensions_of_bonding": 3, "is_polar": false, "nearest_neighbours_Å": {"Al–F": 1.79, "V–F": 2.05, "Na–F": 2.22}, "neighbours": {"Na1": "8 F (2 at 2.22, 4 at 2.53 and 2 at 2.68 Å, the nearest two 180° apart) [NaF₈ hexagonal bipyramid]", "Na2": "8 F (4 at 2.49 and 4 at 2.75 Å) [2 more F at 3.17 Å]", "Al": "6 F (4 at 1.79 and 2 at 1.83 Å) [AlF₆ octahedron, angles 86 to 94°]", "V": "6 F (4 at 2.05 and 2 at 2.06 Å) [VF₆ octahedron, angles 80 to 100°]", "F1": "2 V at 2.06 Å (117° apart) and 2 Na at 2.68 Å", "F2": "1 Al at 1.83 Å and 3 Na (1 at 2.22 and 2 at 2.49 Å)", "F3": "1 Al at 1.79 Å, 1 V at 2.05 Å (Al–F–V 141°) and 2 Na at 2.53 and 2.75 Å"}, "shortest_distances_of_other_pairs_Å": {"Na–Na": 3.53, "Na–Al": 3.53, "V–V": 3.53, "Na–V": 3.62, "Al–V": 3.62}, "lowest_mixture_of_other_formulas": [{"formula": "Na5Al3F14", "space_group": "P4/mnc", "share_of_atoms": 0.5, "formation_energy_eV_per_atom": -3.534, "structure_is_from": "the Materials Project"}, {"formula": "VF2", "space_group": "P4_2/mnm", "share_of_atoms": 0.273, "formation_energy_eV_per_atom": -2.998, "structure_is_from": "the Materials Project"}, {"formula": "Na3AlF6", "space_group": "P2_1/c", "share_of_atoms": 0.227, "formation_energy_eV_per_atom": -3.415, "structure_is_from": "the Materials Project"}], "energy_above_that_mixture_meV_per_atom": 14}, "notes_on_the_results": {"notes": ["Through its 8 F, Na1 shares edges with 4 Na, 2 Al and 4 V, and corners with 2 Na and 2 Al. Through its 8 F, Na2 shares edges with 6 Na, 4 Al and 2 V. Through its 6 F, Al shares edges with 6 Na, and corners with 2 Na and 4 V. Through its 6 F, V shares edges with 6 Na, and corners with 4 Al and 2 V (V–F–V 117°).", "Occupations of the d shells' natural orbitals, out of 1 for each spin, with U = 1 eV on V: V, majority 1.00 × 2, 0.98, 0.12, 0.11 and minority 0.10 × 2, 0.04, 0.03 × 2.", "The band gap is indirect, from the zone-boundary point k = (0.5, 0, 0.5) to Γ. The least direct gap lies at Γ. Here k is in the reciprocal axes of the conventional cell."]}, "run_times": {"relaxation_and_ground_state": ["The learned potential PET-OMat, first guess at the structure, which DFT may not use (22 atoms): 7 s on 4 vCPUs (Intel Xeon).", "r²SCAN+U single point, 6 runs (22 atoms): from 11 s (3×3×3 k-mesh, light settings) to 22 s (32 k-points, spin-polarised, light settings) on 4 vCPUs (Intel Xeon), summing to 1.7 min.", "r²SCAN+U single point, 8 runs (spin-polarised): from 6 s (44 atoms, 16 k-points, light settings) to 30 s (22 atoms, 144 k-points) on 16 vCPUs, summing to 1.8 min.", "r²SCAN+U relaxation, 2 runs (22 atoms, spin-polarised): 13 s (45 k-points, 6 steps) and 32 s (144 k-points, 5 steps) on 16 vCPUs (Intel Xeon).", "r²SCAN+U single point with band energies, 2 runs (22 atoms, 144 k-points, spin-polarised): 30 s (bands at 20 k-points) and 33 s (bands at 78 k-points) on 16 vCPUs (Intel Xeon).", "Together these used 64 vCPU-minutes."]}}